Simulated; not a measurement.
{"formula": "VS2", "space_group": "P-6m2", "property": "a calculation that gave no result", "of": {"calculation": "a fit to the energies of spin orders", "settings": {"transition": "Néel"}}, "method": {"name": "a fit to the energies of spin orders, for the crystal as relaxed in r²SCAN+rVV10", "program": "The DFT code for the ground state"}, "notes": ["The remaining notes are on the crystal's structure and ground state.", "Without a U, the gap in r²SCAN+rVV10 of a compound with moments on an open d shell can be several times too narrow.", "r²SCAN+rVV10 can choose the wrong magnetic order, or give one to a crystal that really has none."], "caution": "The crystal's structure or ground state is in some doubt; see the notes after the results.", "structure": {"cell": {"a": 3.171, "c": 6.604}, "sites": [["V", "1a", 0, 0, 0], ["S", "2h", "1/3", "2/3", 0.2244]], "relaxed_in": "r²SCAN+rVV10", "starting_structure": "a calculated one from the Alexandria database"}, "ground_state": {"method": "r²SCAN+rVV10", "program": "dft", "energy_above_hull_meV_per_atom": 35, "magnetic_order": "antiferromagnetic"}, "notes_on_the_results": {"notes": ["The calculation in r²SCAN+rVV10 gave no ordering temperature. The couplings were to be fitted to the energies of collinear orders. 16 runs were made, in cells of up to 12 atoms, of which 7 are left out, for moments that changed their sizes or directions. The k-meshes have 84 to 243 points. That leaves too few to fix the couplings, so there are no values. Spins that turn over or change size with their order don't follow a Heisenberg model.", "The remaining notes are on the crystal's structure and ground state.", "Another structure of this formula, one from the Materials Project in space group P6_3/mmc, lies 21 meV per atom below the crystal."]}, "run_times": {"this_calculation": ["r²SCAN+rVV10 single point, 21 runs (spin-polarised): from 8 s (6 atoms, 243 k-points) to 35 s (12 atoms, 84 k-points) on 4 vCPUs (AMD EPYC), summing to 7.0 min."]}}